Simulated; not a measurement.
{"formula": "Rh5ZnGa6", "space_group": "Immm", "property": "plasma frequency and Fermi velocity", "method": {"name": "r²SCAN", "program": "The DFT code and BoltzTraP2 26.3.1", "known_error": "In our tests on 28 metals, its plasma frequencies missed the measured ones by 13% in the median and were mostly too high, most of all in the magnets Fe and FeSn, at 1.7 and 2.6 times the measured."}, "notes": ["BoltzTraP2 interpolated the bands from 1513 irreducible k-points. The sums over the Fermi surface are at 300 K, without spin–orbit coupling. The plasma frequency is Drude's, unscreened. All electrons are taken to have one mean free path λ, which isn't calculated. Correlations that make electrons heavier are left out."], "values": {"plasma_frequency_eV": 4.59, "rms_fermi_velocity_1e5_m_per_s": 6.82, "resistivity_times_mean_free_path_1e-16_ohm_m2": 16.8, "lowest_plasma_frequency_eV": 3.09, "highest_plasma_frequency_eV": 5.82, "resistivity_times_mean_free_path_along_best_axis_1e-16_ohm_m2": 11.0, "resistivity_times_mean_free_path_along_worst_axis_1e-16_ohm_m2": 33.5}, "structure": {"cell": {"a": 4.076, "b": 7.023, "c": 11.658}, "sites": [["Rh", "2a", 0, 0, 0], ["Rh", "4i", 0, 0, 0.3627], ["Rh", "4j", 0.5, 0, 0.18], ["Zn", "2d", 0.5, 0, 0.5], ["Ga", "4h", 0, 0.28, 0.5], ["Ga", "8l", 0, 0.2323, 0.1726]], "relaxed_in": "r²SCAN", "starting_structure": "a calculated one from the Alexandria database"}, "ground_state": {"method": "r²SCAN", "program": "dft", "energy_above_hull_meV_per_atom": 83, "magnetic_order": "none"}, "notes_on_the_results": {"notes": ["The plasma frequency is 5.82 eV along b, 4.44 along a and 3.09 along c, with a root mean square of 4.59. On their own k-mesh, these sums have 0.24 states per eV and atom at the Fermi level.", "The resistivity times λ is 11.0 × 10⁻¹⁶ Ω m² along b, 17.4 along a and 33.5 along c, with a harmonic mean of 16.8."]}, "run_times": {"this_property": ["r²SCAN single point with band energies, 8 runs (12 atoms, 300 k-points): from 7 s (bands at 93 k-points) to 26 s (bands at 757 k-points) on 16 vCPUs (AMD EPYC), summing to 2.7 min.", "BoltzTraP2, band interpolation and Boltzmann transport, 4 runs (12 atoms, 5 bands): from 8 s (221 irreducible k-points) to 14 s (1,513 irreducible k-points) on 4 vCPUs (AMD EPYC), summing to 41 s.", "Together these used 46 vCPU-minutes."]}}